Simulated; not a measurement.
{"formula": "CsHoCoSe3", "space_group": "Cmcm", "property": "magnetic ground state among collinear orders", "method": {"name": "r²SCAN+rVV10", "program": "our DFT code", "known_error": "On insulators without a U in our tests, it told rightly whether a magnet has a net moment or is an antiferromagnet in 124 of 135, missed measured ordered moments by 0.4 μB on average, and gave an order to 9 of 22 that really have none. Its competing phases and elements may have used one too. Put on one zero, their energies agreed within 0.13 meV per atom in nine of ten, but about one magnetic run in fifty ended in another state."}, "notes": ["The moments are spins alone, and a site's is that within a sphere whose radius is about 0.4 of its atom's shortest bond.", "A label such as Se2 counts that element's sites, in the structure's order.", "Ho is calculated as trivalent, with its 4f electrons held in the core, so their moment and levels are left out. Its PAW file is pslibrary's, regenerated with an added f projector that was set by agreement with VASP.", "r²SCAN's large moments can open a gap in a chalcogenide or pnictide of Fe, Co or Ni that is really a metal, as FeSe is, though a real gap may also be over twice as wide."], "caution": "Some of these results are doubtful; see the notes after them.", "values": {"magnetic_order_without_4f_moments": "antiferromagnetic", "kind_of_order_is_decided_in_this_method": true, "net_moment_without_4f_moments_μB_per_formula_unit": 0.0, "site_moments_without_4f_moments_μB": {"Co": [2.29, -2.29], "Se2": [0.05, -0.05]}, "list_of_orders": [{"order": "the ground state's order (spins opposed in all of the Co–Co pairs at 4.09 Å, none at 5.51 Å and half at 8.16 Å)", "energy_meV_per_magnetic_atom": -53}, {"order": "spins opposed in all of the Co–Co pairs at 4.09 Å, half at 5.51 Å and half at 8.16 Å", "energy_meV_per_magnetic_atom": -43}, {"order": "spins opposed in all of the Co–Co pairs at 4.09 Å, all at 5.51 Å and half at 8.16 Å", "energy_meV_per_magnetic_atom": -34}, {"order": "spins opposed in none of the Co–Co pairs at 4.09 Å, all at 5.51 Å and none at 8.16 Å", "energy_meV_per_magnetic_atom": -25}, {"order": "parallel spins", "energy_meV_per_magnetic_atom": 0}]}, "structure": {"cell": {"a": 4.074, "b": 15.809, "c": 10.758}, "sites": [["Cs", "4c", 0, 0.2598, 0.25], ["Ho", "4a", 0, 0, 0], ["Co", "4c", 0, 0.5356, 0.25], ["Se", "4c", 0, 0.9468, 0.25], ["Se", "8f", 0, 0.3824, 0.5618]], "relaxed_in": "r²SCAN+rVV10", "starting_structure": "a calculated one from the Materials Project"}, "ground_state": {"method": "r²SCAN+rVV10", "program": "our DFT code", "energy_above_hull_meV_per_atom": 0}, "notes_on_the_results": {"notes": ["By their coarse meshes of k-points, the list's energies can be several meV off.", "Spins are opposed in all of the Co–Co pairs at 4.07 Å and in none at 5.50 Å. The spins form alternating (110) layers, 3.9 Å apart.", "This is the lowest state found from ten collinear starts. The list's distances and energies, per Co, are from rougher runs with fewer k-points, on the structure relaxed from parallel spins. With the two compared states relaxed and with the full k-points, this state lies 55 meV per Co below parallel spins. The list leaves out further states, from −24 up."]}}